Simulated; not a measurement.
{"formula": "La2Ni6B", "space_group": "R-3m", "property": "electric field gradients and quadrupole couplings", "method": {"name": "r²SCAN", "program": "our DFT code", "known_error": "In our tests on 74 crystals, 83 quadrupole couplings of various elements lay typically 10% from the measured ones, and within 25% four times in five, though small ones can be far off."}, "notes": ["The gradients are for atoms at rest. Vzz is the tensor's principal value of largest size. A coupling is the size of eQVzz/h, for the isotope's tabulated quadrupole moment Q (Stone, IAEA, INDC(NDS)-0833, 2021).", "The gradient at Ni is less sure than the known error says. In our repeats of gradients over 0.3 × 10²¹ V/m² that passed our other checks, our DFT code's and VASP's sizes differed by over a quarter at 17 of 48 sites of Ni and 12 of 44 of Ir, against 4% of all others."], "caution": "Some of these results are doubtful; see the notes after them.", "structure": {"cell": {"a": 5.461, "c": 14.768}, "sites": [["La", "6c", 0, 0, 0.2593], ["Ni", "18h", 0.1657, 0.8343, 0.5725], ["B", "3a", 0, 0, 0]], "relaxed_in": "r²SCAN", "starting_structure": "a calculated one from the Alexandria database"}, "values": {"sites": {"La": {"Vzz_1e21_V_per_m2": -6.55, "asymmetry": 0.0, "isotope": "139La", "quadrupole_coupling_size_MHz": 32.6, "highest_NQR_line_MHz": 6.99}, "Ni": {"Vzz_1e21_V_per_m2": -3.92, "asymmetry": 0.86, "isotope": "61Ni", "quadrupole_coupling_size_MHz": 15.3, "highest_NQR_line_MHz": 8.57}, "B": {"Vzz_1e21_V_per_m2": -0.34, "asymmetry": 0.0, "Vzz_axis": "along c", "isotope": "11B", "quadrupole_coupling_size_MHz": 0.33, "highest_NQR_line_MHz": 0.165}}}, "ground_state": {"method": "r²SCAN", "program": "our DFT code", "energy_above_hull_meV_per_atom": 172, "magnetic_order": "none"}, "notes_on_the_results": {"notes": ["By Löwdin's projections, B's p orbital along the axis of Vzz holds 1.03 electrons, and the two across it 0.94 each on average. These counts move charge from anions to cations, so they compare only between sites with like neighbours, and to about 0.03 electron. In our tests an imbalance of under 0.2 electron followed the gradient poorly.", "At La and Ni, a coarser mesh of k-points may change the gradient by up to a quarter, or by 0.04 × 10²¹ V/m² where it is small.", "Where the asymmetry is near 1, Vzz's sign and axis say little."]}, "run_times": {"this_property": ["Our DFT code, r²SCAN single point with electric field gradients, 2 runs (9 atoms): 15 s (12×12×12 k-mesh) and 20 s (15×15×15 k-mesh) on 16 vCPUs (Intel Xeon).", "Our DFT code, r²SCAN single point (9 atoms, 9×9×9 k-mesh): 17 s on 4 vCPUs (AMD EPYC).", "Together these used 10 vCPU-minutes."]}}